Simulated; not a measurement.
{"formula": "Sr3Al2P4", "space_group": "C2/c", "property": "relaxed structure and formation energy", "method": {"name": "r²SCAN", "program": "dft", "known_error": "On compounds other than oxides and halides in our tests, it missed measured formation enthalpies by 0.06 eV per atom and volumes by 1.6% on average. Its competing phases and elements may have used any of our builds. Put on one zero, their energies agreed within 0.13 meV per atom in nine of ten, but about one magnetic run in fifty ended in another state."}, "notes": ["A learned potential took the relaxation's first steps, and DFT finished it. No distortion of lower symmetry was looked for, except any that an order of spins or orbitals brings, so the crystal may be unstable against one.", "The hull is built from a list of measured and predicted phases of these elements, in the same method. Most of those were relaxed by a learned potential and then loosely by DFT, which in a few left the potential's cell as it was.", "A label such as Sr1 counts that element's sites, in the structure's order.", "The formation energy is relative to fcc Sr (ferromagnetic in r²SCAN, unlike the real metal; the moments lower that metal by about 8 meV per Sr atom), fcc Al and black P (measured enthalpies usually start from red P or else from white P, which lies higher).", "The gap in r²SCAN is typically 20 to 30% too narrow, by our tests."], "structure": {"cell": {"a": 13.199, "b": 10.184, "c": 6.682, "beta": 91.21}, "sites": [["Sr", "4e", 0, 0.0983, 0.25], ["Sr", "8f", 0.1226, 0.3692, 0.5427], ["Al", "8f", 0.2051, 0.1231, 0.9197], ["P", "8f", 0.1186, 0.3225, 0.0237], ["P", "8f", 0.1608, 0.0789, 0.5789]], "relaxed_in": "r²SCAN", "before_relaxation": {"source": "a calculated one from the Materials Project", "space_group": "C2/c", "cell": {"a": 13.204, "b": 10.181, "c": 6.683, "beta": 91.23}, "sites": [["Sr", "4e", 0, 0.0984, 0.25], ["Sr", "8f", 0.1226, 0.3695, 0.5437], ["Al", "8f", 0.2051, 0.1231, 0.9195], ["P", "8f", 0.1189, 0.3223, 0.0241], ["P", "8f", 0.1611, 0.0788, 0.579]]}}, "values": {"formation_energy_eV_per_atom": -1.191, "energy_above_hull_meV_per_atom": 0, "cohesive_energy_eV_per_atom": 4.09, "band_gap_eV": 1.63, "gap_is_direct": true, "least_direct_gap_eV": 1.63, "density_g_per_cm3": 3.26, "volume_Å3_per_atom": 24.94, "magnetic_order": "none", "dimensions_of_bonding": 3, "is_polar": false, "nearest_neighbours_Å": {"Al–P": 2.38, "Sr–P": 3.01}, "neighbours": {"Sr1": "6 P (4 at 3.03 and 2 at 3.17 Å) [SrP₆ octahedron, angles 75 to 107°]", "Sr2": "6 P at 3.01 to 3.50 Å and 1 Al at 3.45 Å [SrP₆ octahedron, uneven bonds, angles 76 to 109°]", "Al": "4 P at 2.38 to 2.44 Å [AlP₄ tetrahedron, angles 102 to 118°]", "P1": "2 Al at 2.41 and 2.44 Å (77° apart) and 5 Sr at 3.14 to 3.50 Å", "P2": "2 Al at 2.38 and 2.39 Å (122° apart) and 4 Sr (1 at 3.01 and 3 at 3.03 Å)"}, "shortest_distances_of_other_pairs_Å": {"Al–Al": 3.03, "Sr–Sr": 3.73}, "lowest_mixture_of_other_formulas": [{"formula": "Sr3AlP3", "space_group": "Cmce", "share_of_atoms": 0.778, "formation_energy_eV_per_atom": -1.258, "structure_is_by_analogy": true}, {"formula": "AlP", "space_group": "F-43m", "share_of_atoms": 0.222, "formation_energy_eV_per_atom": -0.746, "structure_is_from": "the Materials Project"}], "energy_above_that_mixture_meV_per_atom": -48}, "notes_on_the_results": {"notes": ["Through its 6 P, Sr1 shares faces with 2 Sr, edges with 2 Sr and 4 Al, and corners with 10 Sr (Sr–P–Sr 116 to 151°) and 4 Al. Through its 6 P, Sr2 shares a face with 1 Sr, edges with 6 Sr and 3 Al, and corners with 7 Sr (Sr–P–Sr 116 to 164°) and 6 Al. Through its 4 P, Al shares edges with 5 Sr and 1 Al, and corners with 8 Sr and 2 Al (Al–P–Al 122°).", "Learned potentials relaxed some other structures of this formula and put them higher, and DFT didn't calculate them, so one may still be lower. The nearest is in space group Pnnm, and is estimated to lie about 35 meV per atom higher.", "The relaxed crystal is itself among the listed phases, one from the Materials Project, and the Materials Project or the COD lists a sample in its space group.", "No moments survive from a start with parallel spins.", "The band gap is direct, at Γ."]}, "run_times": {"relaxation_and_ground_state": ["r²SCAN single point (18 atoms, 24 k-points, spin-polarised): 14 s on 4 vCPUs (AMD EPYC).", "r²SCAN single point (18 atoms, 90 k-points): 8 s on 16 vCPUs (AMD EPYC).", "r²SCAN relaxation (18 atoms, 24 k-points, 4 steps): 7 s on 16 vCPUs (AMD EPYC).", "r²SCAN single point with band energies (18 atoms, 24 k-points, bands at 64 k-points): 11 s on 16 vCPUs (AMD EPYC).", "r²SCAN single point with band energies (18 atoms, 24 k-points, bands at 5 k-points): 10 s on 4 vCPUs (AMD EPYC).", "Together these used 8.5 vCPU-minutes."]}}